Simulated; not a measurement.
{"formula": "CuInS2", "space_group": "I-42d", "property": "sound speeds, the Debye temperature, and rough estimates of the thermal conductivity", "method": {"name": "Christoffel's equation for sound, starting from the crystal as relaxed in r²SCAN+rVV10", "program": "dft", "run_in": "r²SCAN+rVV10", "by_quantity": ["Debye temperature, longitudinal speed of sound, transverse speed of sound: r²SCAN+rVV10, from the elastic constants"], "in_general": "The elastic constants, from strained cells in the ground state's own method, give the speeds and the Debye temperature. Cahill's model gives the conductivity of a glass, and Slack's formula a rough one for the crystal, with no scattering calculated and the anharmonicity guessed from Poisson's ratio. In our test on 51 measured crystals, with r²SCAN's elastic constants, Slack's was typically off by a factor of 2.6, either way. The ground state's own program gives the stresses. Our own scripts fit the elastic constants to them, and apply the published formulas."}, "structure": {"cell": {"a": 5.495, "c": 11.094}, "sites": [["Cu", "4a", 0, 0, 0], ["In", "4b", 0, 0, 0.5], ["S", "8d", 0.2209, 0.25, 0.125]], "relaxed_in": "r²SCAN+rVV10", "starting_structure": "a measured one from the Crystallography Open Database"}, "values": {"longitudinal_sound_speed_of_a_polycrystal_in_km/s": 4.84, "shear_sound_speed_of_a_polycrystal_in_km/s": 2.35, "Debye_mean_of_the_sound_speeds_in_km/s": 2.6, "highest_sound_speed_in_any_direction_in_km/s": 5.16, "lowest_sound_speed_in_any_direction_in_km/s": 1.78, "acoustic_impedance_of_a_polycrystal_in_MRayl": 23.3, "Debye_temperature_from_the_elastic_constants_in_K": 281, "least_lattice_thermal_conductivity_at_300_K_by_Cahill's_model_in_W/(m_K)": 0.65, "lattice_thermal_conductivity_at_300_K_by_Slack's_formula_in_W/(m_K)": 2.1}, "notes_on_the_results": {"notes": ["Sound, from the elastic constants by the DFT code's r²SCAN+rVV10: in a polycrystal 4.84 km/s lengthwise and 2.35 in shear, from a bulk modulus of 77.1 GPa, a shear modulus of 26.5 GPa and a density of 4.81 g/cm³. Its acoustic impedance is 23.3 MRayl.", "The three waves' speeds in km/s are 4.49, 2.85 and 2.76 along a; 4.54, 2.85 and 2.85 along c. Over all directions they range from 1.78 to 5.16.", "Debye temperature: 281 K, from a mean speed of 2.60 km/s, which is over the single crystal's directions and weights the slowest waves most.", "Cahill's model gives 0.65 W/(m K) at 300 K for the conductivity that its lattice would have as a glass, which is roughly the least that it could have.", "Slack's formula gives 2.1 W/(m K) at 300 K, for 8 atoms in the primitive cell and a Grüneisen parameter of 2.10, which is only guessed from Poisson's ratio, 0.35. No scattering of phonons was calculated."]}, "run_times": {"this_calculation": ["r²SCAN+rVV10 relaxation in a fixed cell for the elastic constants, 4 runs (8 atoms, 13×13×13 k-mesh): from 84 s (5 steps) to 4.5 min (4 steps) on 16 vCPUs, summing to 11 min."]}}